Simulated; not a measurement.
{"formula": "Sc3Cu2", "space_group": "P4/mmm", "property": "plasma frequency and Fermi velocity", "method": {"name": "r²SCAN", "program": "The DFT code and BoltzTraP2 26.3.1", "known_error": "In our tests on 28 metals, its plasma frequencies missed the measured ones by 13% in the median and were mostly too high, most of all in the magnets Fe and FeSn, at 1.7 and 2.6 times the measured."}, "notes": ["BoltzTraP2 interpolated the bands from 2700 irreducible k-points. The sums over the Fermi surface are at 300 K, without spin–orbit coupling. The plasma frequency is Drude's, unscreened. All electrons are taken to have one mean free path λ, which isn't calculated. Correlations that make electrons heavier are left out.", "These are the figures of the magnetic order that is given, and can change much with that order.", "The remaining notes are on the crystal's structure and ground state.", "r²SCAN can give a metal moments that are too large, or that the real one lacks, and can choose the wrong order."], "structure": {"cell": {"a": 3.241, "c": 17.744}, "sites": [["Sc", "1a", 0, 0, 0], ["Sc", "1d", 0.5, 0.5, 0.5], ["Sc", "2g", 0, 0, 0.1825], ["Sc", "2g", 0, 0, 0.3644], ["Cu", "2h", 0.5, 0.5, 0.09], ["Cu", "2h", 0.5, 0.5, 0.275]], "relaxed_in": "r²SCAN", "starting_structure": "a calculated one from the Alexandria database"}, "values": {"plasma_frequency_eV": 3.5, "rms_fermi_velocity_1e5_m_per_s": 3.49, "resistivity_times_mean_free_path_1e-16_ohm_m2": 15.3, "lowest_plasma_frequency_eV": 1.28, "highest_plasma_frequency_eV": 4.19, "resistivity_times_mean_free_path_along_best_axis_1e-16_ohm_m2": 10.9, "resistivity_times_mean_free_path_along_worst_axis_1e-16_ohm_m2": 81.1}, "ground_state": {"method": "r²SCAN", "program": "dft", "energy_above_hull_meV_per_atom": 33, "magnetic_order": "antiferromagnetic"}, "notes_on_the_results": {"notes": ["The plasma frequency is 4.19 eV in the ab plane and 1.28 along c, with a root mean square of 3.50. On their own k-mesh, these sums have 0.72 states per eV and atom at the Fermi level.", "The resistivity times λ is 10.9 × 10⁻¹⁶ Ω m² in the ab plane and 81.1 along c, with a harmonic mean of 15.3."]}, "run_times": {"this_property": ["r²SCAN single point with band energies, 28 runs (20 atoms, 256 k-points, spin-polarised): from 45 s (bands at 36 k-points) to 5.3 min (bands at 300 k-points) on 16 vCPUs, summing to 47 min.", "BoltzTraP2, band interpolation and Boltzmann transport, 6 runs (20 atoms, 36 bands): from 8 s (36 irreducible k-points) to 1.9 min (2,700 irreducible k-points) on 4 vCPUs (Intel Xeon), summing to 3.1 min.", "Together these used 13 vCPU-hours."]}}